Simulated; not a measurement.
{"formula": "Pr(SO4)Cl", "space_group": "P2_1/c", "property": "lattice thermal conductivity", "of": {"temperature_K": 300}, "method": {"name": "the phonons' Boltzmann equation with three-phonon, four-phonon and isotope scattering, and wave-like tunnelling between branches, on forces from r²SCAN", "program": "Our DFT code, and phono3py 4.13, with our own scripts for the force constants, the four-phonon rates and the isotopes' scattering", "known_error": "In our test of r²SCAN near 300 K on 44 crystals that are bonded in three dimensions, it lay typically 13% above single crystals' measured values and 50% above polycrystals', and one in ten was off by a factor of 2. Our first tests had four-phonon rates from the quartic constants alone. With this record's method, on r²SCAN's or r²SCAN+rVV10's forces from our DFT code, 68 crystals' conductivities near 300 K lay a median of 12% above their measured values, and missed them by a factor of 1.3 on average. Most of those have no molecular ion."}, "notes": ["The crystal is taken as perfectly ordered, and any mixing of its elements on one kind of site, as in a solid solution, would usually lower the conductivity, and greatly if their masses differ widely.", "The conductivity is a mean over directions, for the perfect lattice as it is at 0 K, whether or not that survives to this temperature.", "The force constants were fitted to the forces in 70 randomly displaced supercells, with Born charges found by perturbation theory in our DFT code with r²SCAN.", "The strongest bonds set the cubic forces' share, which says little of a loosely held atom.", "The carriers' medians are weighted by the heat that each mode carries, and that of the free path needn't be the product of the other two. These medians follow whichever modes still carry the heat, so more scattering can raise them.", "Branches are counted from the lowest at each wavevector.", "The phonons' mesh has 175 wavevectors, and a listed mode's share of the heat is that of all its equivalent wavevectors together. The modes nearest Γ also stand for the longer waves that the mesh misses, so their shares, and those of the lowest frequencies, depend on the mesh.", "Tunnelling between branches is in the conductivity, and is left out of the shares of the heat and of the medians.", "The 4f levels of Pr, which scatter phonons and hold heat in a real crystal, are left out.", "An element's sites are numbered in the order in which the structure lists them.", "Wavevectors q are in the reciprocal axes of the conventional cell.", "Our tests of these vibrations against measurement had no crystal with a partly filled 4f shell in the core.", "The remaining notes are on the crystal's structure and ground state.", "Pr is calculated as trivalent, with its 4f electrons held in the core, so their moment and levels are left out. Its PAW file is pslibrary's, regenerated with an added f projector that was set by agreement with VASP.", "Pr's filled 4f level can really lie above the anions' bands, and narrow the gap greatly.", "The gap in r²SCAN is usually too narrow, unless a real 4f level lies inside it."], "structure": {"cell": {"a": 6.702, "b": 8.12, "c": 8.584, "beta": 114.07}, "sites": [["Pr", "4e", 0.1141, 0.1954, 0.2243], ["S", "4e", 0.278, 0.583, 0.0652], ["Cl", "4e", 0.2324, 0.0358, 0.9717], ["O", "4e", 0.1273, 0.6854, 0.112], ["O", "4e", 0.1768, 0.5821, 0.8726], ["O", "4e", 0.2892, 0.0877, 0.6236], ["O", "4e", 0.494, 0.6573, 0.1266]], "relaxed_in": "r²SCAN", "starting_structure": "a calculated one from the Materials Project"}, "values": {"conductivity_W_per_m_K": 1.1, "conductivity_by_axis_W_per_m_K": {"a": 1.2, "b": 1.2, "c": 1.0}, "principal_conductivities_W_per_m_K": [0.97, 1.2, 1.2], "isotopically_pure_conductivity_W_per_m_K": 1.1, "conductivity_in_100_nm_grains_W_per_m_K": 1.0, "conductivity_by_axis_within_one_100_nm_grain_W_per_m_K": {"a": 1.1, "b": 1.1, "c": 0.93}, "frequency_below_which_heat_is_carried_in_100_nm_grains_cm-1": {"50%": 57, "90%": 215}, "percent_of_heat_by_the_lowest_three_branches_in_100_nm_grains": 53, "lattice_thermal_diffusivity_mm2_per_s": 0.59, "isochoric_heat_capacity_MJ_per_m3_K": 1.92, "heat_carriers": {"median_free_path_nm": 5.9, "median_speed_km_per_s": 2.2, "median_lifetime_ps": 2.5, "percent_of_heat_capacity_that_carries_half_the_heat": 1.1}, "frequency_below_which_heat_is_carried_cm-1": {"50%": 50, "90%": 206}, "percent_of_heat_by_frequency_cm-1": {"0 to 50": 50, "50 to 100": 22, "100 to 150": 9, "150 to 200": 8, "200 to 250": 6, "250 to 300": 1, "over 300": 4}, "percent_of_heat_by_branch": {"1": 21, "2": 23, "3": 15, "4": 2, "5": 2, "6": 3, "7 to 84": 33}, "modes_that_carry_the_most_heat": [{"branch": 3, "at": "q = (0, 1/5, 0)", "equivalent_wavevectors": 2, "frequency_cm-1": 42, "speed_km_per_s": 4.8, "lifetime_ps": 10, "percent_of_heat": 6.4}, {"branch": 1, "at": "q = (1/7, 0, 0)", "equivalent_wavevectors": 2, "frequency_cm-1": 19, "speed_km_per_s": 2.4, "lifetime_ps": 33, "percent_of_heat": 4.2}, {"branch": 2, "at": "q = (0, 1/5, 1/5)", "equivalent_wavevectors": 4, "frequency_cm-1": 32, "speed_km_per_s": 2.7, "lifetime_ps": 9.2, "percent_of_heat": 2.8}, {"branch": 2, "at": "q = (1/7, 0, 0)", "equivalent_wavevectors": 2, "frequency_cm-1": 20, "speed_km_per_s": 2.7, "lifetime_ps": 17, "percent_of_heat": 2.8}, {"branch": 2, "at": "q = (0, 1/5, 0)", "equivalent_wavevectors": 2, "frequency_cm-1": 25, "speed_km_per_s": 3.0, "lifetime_ps": 10, "percent_of_heat": 2.5}, {"branch": 2, "at": "q = (0, 0, 1/5)", "equivalent_wavevectors": 2, "frequency_cm-1": 22, "speed_km_per_s": 2.5, "lifetime_ps": 14, "percent_of_heat": 2.1}, {"branch": 2, "at": "q = (1/7, 0, −1/5)", "equivalent_wavevectors": 2, "frequency_cm-1": 26, "speed_km_per_s": 2.9, "lifetime_ps": 11, "percent_of_heat": 2.1}, {"branch": 2, "at": "q = (1/7, 1/5, −1/5)", "equivalent_wavevectors": 4, "frequency_cm-1": 34, "speed_km_per_s": 2.7, "lifetime_ps": 6.2, "percent_of_heat": 1.9}], "heat_capacity_weighted_anharmonic_linewidth_percent_of_frequency": 3.1, "cubic_forces_at_classical_thermal_displacements_percent_of_harmonic": 13, "four_phonon_percent_of_heat_carrying_phonons_scattering": 15, "tunnelling_percent_of_conductivity": 28}, "ground_state": {"method": "r²SCAN", "program": "our DFT code", "energy_above_hull_meV_per_atom": 0, "magnetic_order_without_4f_moments": "none"}, "notes_on_the_results": {"notes": ["The isotopes' scattering is by Tamura's formula, with each atom's density of modes from our own sum over 11,904 wavevectors, in place of phono3py's widths.", "The four-phonon rates are our own sum of the golden rule. Beside the quartic constants, their amplitude has the cubic ones in second order, which cancel much of the quartic term where stiff bonds swing.", "Resonances, which the three-phonon rates already count, are subtracted from the four-phonon ones, and a rate that then falls below zero is set to zero.", "The direction of the lowest principal value lies 2° from the normal to a and b.", "The conductivity would be 15% higher without four-phonon scattering, and unchanged in the relaxation-time approximation.", "Our own correction for the longest sound waves, which phono3py's mesh samples poorly, gives 12% of the conductivity.", "The grains' walls are taken to scatter every phonon. The conductivity in grains includes 0.31 W/(m K) of tunnelling, which was calculated again with the walls' scattering added to the modes' widths. The values by axis within one grain include tunnelling.", "Tunnelling isn't calculated again for the mean values without four-phonon scattering and with one isotope of each element, but is held at 0.31 W/(m K).", "By the fitted force constants, the lowest optical mode at Γ is 60 cm⁻¹, with 70% of its kinetic energy on Pr and 19% on O; and the lowest mode of the waves that double the cell, at q = (0, 0, 1/2), is 45 cm⁻¹, with 54% of its kinetic energy on Pr, 29% on O (10% on O3) and 10% on Cl. A mode can be low because its atoms are heavy, so these shares needn't show which atom is held most loosely.", "A separate calculation of its harmonic spectrum, by frozen waves, found no imaginary mode at its own wavevectors."]}, "run_times": {"this_property": ["Drawing of randomly displaced supercells: 3 s on 4 vCPUs (AMD EPYC).", "Our DFT code, r²SCAN single point, 64 runs: from 11 s (112 atoms, 2 k-points) to 62 s (140 atoms, 6 k-points) on 16 vCPUs, summing to 20 min.", "Our DFT code, r²SCAN single point, 10 runs: from 21 s to 26 s (both of those: 84 atoms, 2 k-points) on 4 vCPUs (AMD EPYC), summing to 4.0 min.", "Our DFT code, r²SCAN DFPT permittivity and Born charges with their ground state (28 atoms, 24 k-points): 2.6 min on 16 vCPUs (AMD EPYC).", "phono3py and our own script, phonon Boltzmann transport with three-phonon scattering and randomly sampled four-phonon processes, after a fit of force constants to given forces (28 atoms, 175 three-phonon q-points): 12 min on 16 vCPUs (AMD EPYC).", "Together these used 9.6 vCPU-hours."]}}